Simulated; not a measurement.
{"formula": "AgAlBr3Cl", "space_group": "P1", "property": "refractive index and optical absorption", "method": {"name": "r²SCAN+rVV10 by independent particles, moved to HSE06's gap, without excitons, local fields, phonons or spin–orbit coupling", "program": "dft", "known_error": "In our tests on 54 crystals with direct gaps over 1.2 eV, it missed the refractive index measured below the gap by 3% on average, while Abbe numbers were about a quarter too high, and absorption near the edge was often only half the measured."}, "notes": ["The onsets rest on HSE06's gap, which is too narrow in such halides, and leave out excitons, which lower a real edge and so take back part of that error. In our tests on five, that gap lay from 1.5 eV under the measured edge of absorption to 0.3 above it.", "The remaining notes are on the crystal's structure and ground state.", "r²SCAN+rVV10 puts Cu's and Ag's filled d levels too high, so such a compound's gap is typically 1 to 2 eV too narrow, and can close."], "values": {"refractive_index_at_long_wavelengths": 1.8, "electronic_permittivity": 3.22, "refractive_index_at_589_nm": 1.83, "refractive_index_at_589_nm_by_polarisation": {"at 40° from c": 1.81, "at 24° from b": 1.83, "at 34° from a": 1.85}, "birefringence_at_long_wavelengths": 0.031, "birefringence_at_589_nm": 0.035, "abbe_number": 35, "onset_of_direct_absorption_at_1_per_μm_eV": 4.81, "onset_above_band_gap_eV": 0.22, "onset_of_direct_absorption_at_10_per_μm_eV": 5.81, "direct_absorption_at_589_nm_per_μm": 0, "efficiency_of_an_ideal_solar_cell_0.5_μm_thick_by_direct_absorption_percent": 0.0}, "structure": {"cell": {"a": 5.784, "b": 5.811, "c": 6.681, "alpha": 115.11, "beta": 114.23, "gamma": 92.19}, "sites": [["Ag", "1a", 0, 0, 0], ["Al", "1a", 0.7594, 0.2515, 0.5062], ["Br", "1a", 0.143, 0.5859, 0.7521], ["Br", "1a", 0.4401, 0.3944, 0.2753], ["Br", "1a", 0.613, 0.1591, 0.7452], ["Cl", "1a", 0.8384, 0.9053, 0.2773]], "relaxed_in": "r²SCAN+rVV10", "starting_structure": "a calculated one from the Open Quantum Materials Database"}, "ground_state": {"method": "r²SCAN+rVV10", "program": "dft", "energy_above_hull_meV_per_atom": 12, "magnetic_order": "none"}, "notes_on_the_results": {"notes": ["Every transition is moved up by 0.88 eV, which makes the least direct gap 4.70 eV, as in HSE06. The band gap in HSE06 is 4.59 eV, and without phonons nothing is absorbed between the two.", "The transition across r²SCAN+rVV10's least direct gap, at Γ, is allowed: its Kane energy 2|p|²/m is 1.56 eV, as a mean over polarisations.", "Some polarisation reaches 1 per μm at 4.72 eV, and at 4.89 eV all of them do, a spread of 0.17 eV. The first polarisation lies at 30° from b and the last at 63° from a, 90° apart.", "Up to 12 eV, the mean ε₂, smoothed by 0.1 eV, has peaks of 2.3 at 6.2 eV, 5.2 at 8.9 eV and 5.4 at 10.3 eV."]}, "run_times": {"this_property": ["HSE06 single point with band energies (6 atoms, 36 k-points, bands at 7 k-points): 10 s on 16 vCPUs (AMD EPYC).", "r²SCAN+rVV10 single point with independent-particle optics (6 atoms, 100 k-points, 58 bands, k·p interpolation between the k-points): 60 s on 4 vCPUs (AMD EPYC).", "r²SCAN+rVV10 single point with independent-particle optics (6 atoms, 100 k-points, 1 k-point for the optics, 16 empty bands): 41 s on 4 vCPUs (AMD EPYC).", "Together these used 9.4 vCPU-minutes."]}}